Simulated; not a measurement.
{"formula": "Li6OsO6", "space_group": "R-3", "property": "relaxed structure and formation energy", "method": {"name": "r²SCAN", "program": "dft", "known_error": "On oxides and halides in our tests, it missed measured formation enthalpies by 0.07 eV per atom and volumes by 1% on average. Its competing phases and elements may have used any of our builds. Put on one zero, their energies agreed within 0.13 meV per atom in nine of ten, but about one magnetic run in fifty ended in another state."}, "notes": ["A learned potential took the relaxation's first steps, and DFT finished it. No distortion of lower symmetry was looked for, except any that an order of spins or orbitals brings, so the crystal may be unstable against one.", "The values with spin–orbit coupling rest on a further run, with no atom moved and the spins started along c. All the others leave it out.", "The hull is built from a list of measured and predicted phases of these elements, in the same method. Most of those were relaxed by a learned potential and then loosely by DFT, which in a few left the potential's cell as it was.", "In our tests the cohesive energies of 22 transition metals missed by 0.4 eV per atom on average, and a compound carries its elements' errors in proportion.", "The formation energy is relative to bcc Li, hcp Os and O₂ molecules.", "Our list of phases has no other structure of this formula, so none was compared.", "Its gap is called direct or indirect in the zone of the magnetic cell, which is twice as large as the crystal's primitive cell and folds its bands.", "The magnetic orders were compared without spin–orbit coupling, which is strong on Os, and can change which is lowest.", "r²SCAN can choose the wrong magnetic order, or give one to a crystal that really has none."], "caution": "Some of these results are doubtful; see the notes after them.", "values": {"formation_energy_eV_per_atom": -1.874, "energy_above_hull_meV_per_atom": 0, "cohesive_energy_eV_per_atom": 4.54, "band_gap_eV": 0.2, "gap_is_direct": false, "least_direct_gap_eV": 0.21, "density_g_per_cm3": 4.52, "volume_Å3_per_atom": 9.26, "magnetic_order": "antiferromagnetic", "kind_of_order_is_decided_in_this_method": true, "net_moment_μB_per_formula_unit": 0.0, "formation_energy_with_spin_orbit_eV_per_atom": -1.879, "band_gap_with_spin_orbit_eV": 0.2, "dimensions_of_bonding": 3, "is_polar": false, "nearest_neighbours_Å": {"Li–O": 1.93, "Os–O": 1.93}, "neighbours": {"Li": "5 O at 1.93 to 2.25 Å [LiO₅ square pyramid]", "Os": "6 O at 1.93 Å [OsO₆ octahedron]", "O": "5 Li at 1.93 to 2.25 Å and 1 Os at 1.93 Å"}, "shortest_distances_of_other_pairs_Å": {"Li–Li": 2.61, "Li–Os": 2.81}, "lowest_mixture_of_other_formulas": [{"formula": "Li4OsO5", "space_group": "P-1", "share_of_atoms": 0.769, "formation_energy_eV_per_atom": -1.836, "structure_is_from": "our own calculations"}, {"formula": "Li2O", "space_group": "Fm-3m", "share_of_atoms": 0.231, "formation_energy_eV_per_atom": -1.982, "structure_is_from": "the Materials Project"}], "energy_above_that_mixture_meV_per_atom": -4}, "structure": {"cell": {"a": 7.77, "c": 6.907}, "sites": [["Li", "18f", 0.0352, 0.2644, 0.6751], ["Os", "3a", 0, 0, 0], ["O", "18f", 0.0563, 0.2245, 0.1624]], "relaxed_in": "r²SCAN", "before_relaxation": {"source": "a calculated one, made by putting other elements into a structure from the Materials Project or the Crystallography Open Database and relaxing it with the learned potential PET-OMat", "space_group": "R-3", "cell": {"a": 7.878, "c": 6.961}, "sites": [["Li", "18f", 0.0348, 0.266, 0.6752], ["Os", "3a", 0, 0, 0], ["O", "18f", 0.0581, 0.2253, 0.1626]]}}, "notes_on_the_results": {"notes": ["Through its 5 O, Li shares edges with 6 Li and 2 Os, and corners with 8 Li (Li–O–Li 98 to 174°) and 1 Os. Through its 6 O, Os shares edges with 12 Li, and corners with 6 Li.", "The relaxed crystal is itself among the listed phases, one from our own calculations.", "In its magnetic order, a distortion strains the crystal by up to 1.3% and shifts atoms by up to 0.05 Å, which is averaged out in the structure that is given. Before that averaging, Os has 6 O (4 at 1.91 and 2 at 1.97 Å).", "Spin–orbit coupling changes the gap by at most a third, and on average narrows the direct gaps by under a third of the least one, so the bands are taken not to be inverted by it.", "Without a U, the gap in r²SCAN of a compound with moments on an open d shell can be several times too narrow."]}, "run_times": {"relaxation_and_ground_state": ["r²SCAN single point, 8 runs (13 atoms): from 8 s (160 k-points, light settings) to 15 s (100 k-points, spin-polarised, light settings) on 4 vCPUs, summing to 95 s.", "r²SCAN single point, 10 runs (spin-polarised): from 6 s (26 atoms, 80 k-points, light settings) to 2.1 min (52 atoms, 256 k-points) on 16 vCPUs, summing to 4.5 min.", "r²SCAN relaxation, 3 runs (spin-polarised): from 12 s (13 atoms, 325 k-points, 6 steps) to 99 s (52 atoms, 96 k-points, 10 steps) on 16 vCPUs (AMD EPYC), summing to 3.0 min.", "r²SCAN single point with band energies, 4 runs (26 atoms, spin-polarised): from 11 s (60 k-points, bands at 17 k-points) to 1.9 min (512 k-points, bands at 322 k-points) on 16 vCPUs, summing to 3.5 min.", "r²SCAN+SOC single point with band energies, 2 runs (26 atoms, 60 k-points): 32 s (bands at 17 k-points) and 32 s (with a search for the band edges over many further k-points) on 16 vCPUs (AMD EPYC).", "Together these used 3.3 vCPU-hours."]}}